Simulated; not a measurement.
{"formula": "Mg8AuZn2", "space_group": "C2/m", "property": "Mössbauer parameters", "of": {"nucleus": "197Au"}, "method": {"name": "r²SCAN", "program": "dft", "known_error": "Those of linear gold(I) were 11 to 38% too small, and those of square-planar gold(III) up to 1.9 mm/s off, most of all where the measured one is near zero."}, "notes": ["Spin–orbit coupling is left out, which can move the gradients at and beside Au. In our tests it moved some heavy elements' by next to nothing, and Bi's in Bi₂Se₃ by over half.", "The line was fitted to shifts from −1.47 to +2.45 mm/s, so one outside that range may be further off."], "values": {"sites": {"Au": {"isomer_shift_mm_per_s": null, "quadrupole_splitting_mm_per_s": -0.91, "Vzz_1e21_V_per_m2": -8.06, "asymmetry": 0.63, "Vzz_axis": "at 37° to its shortest bond (to Mg)"}}}, "structure": {"cell": {"a": 15.45, "b": 4.598, "c": 6.654, "beta": 113.22}, "sites": [["Mg", "4i", 0.1029, 0, 0.4422], ["Mg", "4i", 0.166, 0, 0.9334], ["Mg", "4i", 0.3123, 0, 0.7352], ["Mg", "4i", 0.4784, 0, 0.2252], ["Au", "2a", 0, 0, 0], ["Zn", "4i", 0.319, 0, 0.325]], "relaxed_in": "r²SCAN", "starting_structure": "a calculated one from the Alexandria database"}, "ground_state": {"method": "r²SCAN", "program": "dft", "energy_above_hull_meV_per_atom": 38, "magnetic_order": "none"}, "notes_on_the_results": {"notes": ["The parameters are for atoms at rest. Velocities are for the γ ray of 77.3 keV. The splitting has the sign of eQVzz, for the ground level's tabulated quadrupole moment Q of +547 mb (Stone, IAEA, INDC(NDS)-0833, 2021).", "At Au the isomer shift comes out as +5.23 mm/s.", "At Au, a coarser mesh of k-points changes the quadrupole splitting by 0.10 mm/s.", "By Löwdin's projections in the DFT code, Au's d orbitals hold 9.83 electrons, and dxy + dx²−y² − (dxz + dyz)/2 − dz² is +0.01, with z along the axis of Vzz. These counts move charge from anions to cations, so they compare only between sites with like neighbours, and to about 0.03 electron. A positive imbalance makes Vzz more positive, but uneven p orbitals, which aren't counted, often outweigh it.", "The isomer shift is against a source in Pt, from the density at the nucleus by a straight line that is fitted to the measured shifts of 12 sites. It misses those by nearly a fifth of their range, so the shift isn't given as a value."]}, "run_times": {"this_property": ["r²SCAN single point with electric field gradients (11 atoms, 960 k-points): 3.9 min on 4 vCPUs (Intel Xeon).", "r²SCAN single point with electric field gradients on a coarser k-mesh as a check (11 atoms, 432 k-points): 42 s on 4 vCPUs (Intel Xeon).", "r²SCAN single point (11 atoms, 432 k-points): 14 s on 16 vCPUs (AMD EPYC).", "Together these used 22 vCPU-minutes."]}}